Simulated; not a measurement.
{"formula": "CrF3·3H2O", "space_group": "R3m", "property": "refractive index and optical absorption", "method": {"name": "r²SCAN+U+rVV10 by independent particles, moved to HSE06's gap, without excitons, local fields, phonons or spin–orbit coupling", "program": "dft", "known_error": "We have no test on magnets, and in our tests on 54 other crystals with direct gaps over 1.2 eV, it missed the refractive index measured below the gap by 3% on average."}, "notes": ["In a magnet one shift for all transitions is crude, and those within an ion's own shell, which colour many such crystals, are missing.", "The onsets share the error of HSE06's gap. In our tests on 44 magnetic insulators of 3d metals, HSE06 missed the measured gap, mostly an edge of absorption, by 0.7 eV on average, and was usually too wide.", "Coordinates of k are in the reciprocal axes of the conventional cell.", "The remaining notes are on the crystal's structure and ground state.", "In our tests on oxides, the gap in r²SCAN with a U missed measured ones by 0.5 eV on average, and was about as often too wide as too narrow.", "r²SCAN+U+rVV10 can choose the wrong magnetic order, or give one to a crystal that really has none."], "caution": "The crystal's structure or ground state is in some doubt; see the notes after the results.", "structure": {"cell": {"a": 7.209, "c": 7.532}, "sites": [["Cr", "3a", 0, 0, 0], ["O", "9b", 0.1281, 0.8719, 0.1559], ["H", "18c", 0.0601, 0.3452, 0.1657], ["F", "9b", 0.2069, 0.7931, 0.5259]], "relaxed_in": "r²SCAN+U+rVV10 (U = 1 eV on Cr)", "starting_structure": "a guess, made by putting other elements into another crystal's structure, and relaxing or resizing it with learned potentials"}, "values": {"refractive_index_at_long_wavelengths": 1.49, "electronic_permittivity": 2.21, "refractive_index_at_589_nm": 1.5, "refractive_index_at_589_nm_by_polarisation": {"across c": 1.51, "along c": 1.46}, "birefringence_at_long_wavelengths": 0.059, "birefringence_at_589_nm": 0.059, "abbe_number": 72, "onset_of_direct_absorption_at_1_per_μm_eV": 5.91, "onset_above_band_gap_eV": 0.19, "onset_of_direct_absorption_at_10_per_μm_eV": 7.85, "direct_absorption_at_589_nm_per_μm": 0, "efficiency_of_an_ideal_solar_cell_0.5_μm_thick_by_direct_absorption_percent": 0.0}, "ground_state": {"method": "r²SCAN+U+rVV10", "program": "dft", "energy_above_hull_meV_per_atom": 0, "magnetic_order": "ferromagnetic", "kind_of_order_is_decided_in_this_method": false}, "notes_on_the_results": {"notes": ["Every transition is moved up by 1.77 eV, which makes the least direct gap 5.88 eV, as in HSE06. The band gap in HSE06 is 5.71 eV, and without phonons nothing is absorbed between the two.", "The transition across r²SCAN+U+rVV10's least direct gap, at the zone-boundary point k = (0.5, 0.5, 0), is forbidden or nearly so: its Kane energy 2|p|²/m is under 0.01 eV. No transition at that point up to 3.0 eV higher has a mean Kane energy of 1 eV.", "The polarisations' onsets lie close together: their spread, from where one reaches 1 per μm to where all do, is 0.05 eV.", "Up to 13 eV, the mean ε₂, smoothed by 0.1 eV, has peaks of 1.1 at 8.6 eV, 2.5 at 9.6 eV, 2.3 at 11.4 eV and 1.1 at 12.7 eV.", "The remaining notes are on the crystal's structure and ground state.", "The magnetic order is undecided, since the lowest states are too close to rank with confidence."]}, "run_times": {"this_property": ["HSE06 single point with band energies (13 atoms, 54 k-points, bands at 3 k-points, spin-polarised): 38 s on 16 vCPUs (Intel Xeon).", "r²SCAN+U+rVV10 single point with independent-particle optics (13 atoms, 432 k-points, 66 bands, k·p interpolation between the k-points, spin-polarised): 25 s on 16 vCPUs (Intel Xeon).", "r²SCAN+U+rVV10 single point with independent-particle optics (13 atoms, 432 k-points, 1 k-point for the optics, 25 empty bands, spin-polarised): 50 s on 16 vCPUs (Intel Xeon).", "Together these used 30 vCPU-minutes."]}}